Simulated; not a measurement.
{"formula": "LiTaO3", "space_group": "R3c", "property": "surface energy and band edges", "of": {"face": "(0 2 -2 1)", "terminations": ["TaO2, with LiO at 0.63 Å beneath it as cut", "LiO, with TaO2 at 0.63 Å beneath it as cut"]}, "method": {"name": "r²SCAN on a slab", "program": "dft"}, "notes": ["The cut breaks 14.6 Li–O (2.04 to 2.27 Å) and 10.4 Ta–O (1.91 to 2.07 Å) bonds per nm², for the two new faces together.", "The slab's two sides differ, so its energy and stress are their means, and any pair of numbers is in the order of the terminations.", "The slab is bare and stoichiometric. A learned potential (PET-OMat) chose its cut.", "The values leave out spin–orbit coupling.", "The remaining notes are on the crystal's structure and ground state.", "In a wide-gap oxide of Ti, V, Nb, Ta, Mo or W, the gap in r²SCAN is typically 0 to 15% below the measured edge of absorption, by our tests.", "With spin–orbit coupling a gap in r²SCAN is usually too narrow, so it needn't be nearer the real one than the gap without."], "caution": "Some of these results are doubtful; see the notes after them.", "values": {"mean_surface_energy_J_per_m2": null, "ionisation_energy_eV": null, "electron_affinity_eV": null}, "structure": {"cell": {"a": 5.137, "c": 13.801}, "sites": [["Li", "6a", 0, 0, 0], ["Ta", "6a", 0, 0, 0.2169], ["O", "18b", 0.0472, 0.3437, 0.2857]], "relaxed_in": "r²SCAN", "starting_structure": "a measured one from the Crystallography Open Database", "slab": {"atoms": 80, "thickness_A": 17.6, "surface_cell": {"a": 5.14, "b": 9.67, "gamma": 105.4}}}, "ground_state": {"method": "r²SCAN", "program": "dft", "energy_above_hull_meV_per_atom": 0, "magnetic_order": "none"}, "notes_on_the_results": {"notes": ["As cut, the slab has an electric field inside, from a polar cut or from charge that passes between its sides, and it wasn't relaxed. Another termination of this face needn't have one. Such a field tilts a slab's levels, and makes its energy depend on its thickness. So its figures are unreliable, and none is given as a value.", "The remaining notes are on the crystal's structure and ground state.", "Learned potentials relaxed some other structures of this formula and put them higher, and DFT didn't calculate them, so one may still be lower."], "on_the_method": {"known_error": "None applies, since it gives no value."}}, "run_times": {"this_property": ["The learned potential PET-OMat, first guess at the structure, which DFT may not use (10 atoms): 10 s on 4 vCPUs (AMD EPYC).", "The learned potential PET-OMat, screening and relaxations of candidate slabs, 5 runs (at most 128 atoms): from 1.8 min (1 face) to 9.7 min (13 faces) on 16 vCPUs (AMD EPYC), summing to 20 min.", "r²SCAN single point, 13 runs: from 33 s (10 atoms, 1,980 k-points) to 11 min (80 atoms, 66 k-points, cell with vacuum) on 16 vCPUs (AMD EPYC), summing to 36 min.", "r²SCAN single point, 7 runs: from 6 s (10 atoms, 112 k-points) to 44 s (70 atoms, 3 k-points, cell with vacuum) on 4 vCPUs (AMD EPYC), summing to 94 s.", "r²SCAN single point (160 atoms, 36 k-points, cell with vacuum): 12 min on 32 vCPUs (AMD EPYC).", "r²SCAN relaxation in a fixed cell, 3 runs (cell with vacuum): from 5.5 min (70 atoms, 8 k-points, 5 steps) to 7.6 min (110 atoms, 8 k-points, 8 steps) on 16 vCPUs (AMD EPYC), summing to 19 min.", "r²SCAN single point with band energies (110 atoms, 8 k-points, bands at 18 k-points, cell with vacuum): 6.0 min on 16 vCPUs (AMD EPYC).", "r²SCAN single point with band energies (10 atoms, 4×4×4 k-mesh, bands at 1 k-point): 2 s on 4 vCPUs (AMD EPYC).", "HSE06 single point with band energies (10 atoms, 4×4×4 k-mesh, bands at 3 k-points): 14 s on 16 vCPUs (AMD EPYC).", "HSE06 single point (70 atoms, 3 k-points, cell with vacuum): 12 min on 16 vCPUs (AMD EPYC).", "Together these used 31 vCPU-hours.", "These runs were for 6 cuts of its faces together."]}}